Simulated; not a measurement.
{"formula": "Na3In2RhO6", "space_group": "C2/m", "property": "effective masses", "method": {"name": "r²SCAN without spin–orbit coupling or phonons, as the bare bands' conductivity masses, averaged over each edge's carriers at 300 K", "program": "The DFT code and BoltzTraP2 26.3.1"}, "notes": ["A carrier's mass is the harmonic mean over directions.", "The distance to the next band is the least at one k-point, among the states within 0.1 eV of the edge.", "Coordinates of k are in the reciprocal axes of the conventional cell.", "The remaining notes are on the crystal's structure and ground state.", "The gap of an oxide of Zn, Cd, In or tetravalent Sn in r²SCAN is often half the real one."], "caution": "Some of these results are doubtful; see the notes after them.", "structure": {"cell": {"a": 5.533, "b": 9.577, "c": 5.661, "beta": 108.91}, "sites": [["Na", "2a", 0, 0, 0], ["Na", "4g", 0, 0.3387, 0], ["In", "4h", 0, 0.167, 0.5], ["Rh", "2d", 0, 0.5, 0.5], ["O", "4i", 0.2493, 0, 0.7086], ["O", "8j", 0.2298, 0.3402, 0.7113]], "relaxed_in": "r²SCAN", "starting_structure": "a calculated one from the Alexandria database"}, "values": {"electron_mass_mₑ": 0.4, "electron_masses_by_direction_mₑ": {"along b": 0.39, "at 6° from a": 0.4, "at 6° from the normal to the ab plane": 0.42}, "electron_density_of_states_mass_mₑ": 0.4, "effective_density_of_conduction_states_at_300_K_per_cm3": 6.3e+18, "conduction_bottom_at": "Γ", "distance_to_the_next_conduction_band_eV": 0.78, "hole_mass_mₑ": 5.8, "hole_masses_by_direction_mₑ": {"at 4° from a": 3.8, "along b": 6.3, "at 4° from the normal to the ab plane": 11}, "hole_density_of_states_mass_mₑ": 13, "effective_density_of_valence_states_at_300_K_per_cm3": 1.1e+21, "valence_top_at": "near k = (0.54, 0, −0.64)", "distance_to_the_next_valence_band_eV": 0.01}, "ground_state": {"method": "r²SCAN", "program": "dft", "energy_above_hull_meV_per_atom": 9, "magnetic_order": "none"}, "notes_on_the_results": {"on_the_method": {"known_error": "We have no test on bands as narrow as its holes', whose masses depend strongly on the functional, and whose real carriers often hop as small polarons."}}, "run_times": {"this_property": ["r²SCAN single point with band energies, 5 runs (12 atoms, 4×4×4 k-mesh): from 5 s (bands at 207 k-points) to 14 s (bands at 320 k-points) on 16 vCPUs, summing to 44 s.", "r²SCAN single point with band energies (12 atoms, 4×4×4 k-mesh, bands at 1 k-point): 9 s on 4 vCPUs (Intel Xeon).", "BoltzTraP2, band interpolation and Boltzmann transport (12 atoms, 4 bands, 595 irreducible k-points): 12 s on 4 vCPUs (AMD EPYC).", "Together these used 13 vCPU-minutes."]}}